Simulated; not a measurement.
{"formula": "TiAu4", "space_group": "I4/m", "property": "magnetic moments under pressure", "method": {"name": "r²SCAN, from cells of slightly less and more volume with the shape and atoms relaxed, at 0 K", "program": "dft", "known_error": "In our tests of r²SCAN on three strongly magnetic metals, the net moment's fall with pressure was within 12% of the measured one in two of them, but three times too small in YFe₂, and in 29 crystals whose d ln m/d ln V was 1 or more, another meta-GGA found no magnetic order in half, and typically differed by a factor of two in the rest."}, "notes": ["The values leave out spin–orbit coupling."], "caution": "The crystal's structure or ground state is in some doubt; see the notes after the results.", "structure": {"cell": {"a": 6.511, "c": 4.008}, "sites": [["Ti", "2a", 0, 0, 0], ["Au", "8h", 0.2061, 0.3949, 0]], "relaxed_in": "r²SCAN", "starting_structure": "a calculated one from the Materials Project"}, "values": {"log_moment_slope_with_log_volume": 4.88, "hydrostatic_bulk_modulus_GPa": 157}, "ground_state": {"method": "r²SCAN", "program": "dft", "energy_above_hull_meV_per_atom": 0, "magnetic_order": "antiferromagnetic"}, "notes_on_the_results": {"notes": ["With 2% less and more volume (steps of 0.02 in ln V), and the shape and atoms relaxed, in the same magnetic order, the pressure changes by +3.33 and −2.96 GPa, which is a bulk modulus of 157 GPa. Each 1% of volume changes a by 0.35% and c by 0.30%.", "The integral of the spin density's size, which is 0.16 μB per atom, changes by −9.91% when squeezed and by +9.61% when stretched, so d ln m/d ln V is 4.88.", "The remaining notes are on the crystal's structure and ground state.", "Learned potentials relaxed some other structures of this formula and put them higher, and DFT didn't calculate them, so one may still be lower.", "Only some starts reach its moments, and DFT often gives such a metal moments that the real one lacks, so this one's may not be real."]}, "run_times": {"this_property": ["r²SCAN relaxation in a fixed cell, 7 runs (10 atoms, 504 k-points, spin-polarised): from 13 s (1 step) to 63 s (3 steps) on 16 vCPUs, summing to 3.9 min."]}}